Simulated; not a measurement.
{"material": "amorphous Al₀.₅Ti₀.₅O₁.₀₇N₀.₄₆ on GaN", "family": "amorphous insulators on GaN and silicon carbide", "design": {"channel": "GaN", "host": "Ti", "guest": "Al", "share": 0.5, "nitrogen": 0.3}, "what": "one periodic stack of amorphous Al₀.₅Ti₀.₅O₁.₀₇N₀.₄₆ and GaN(0001), with two interfaces", "formula": "Al25Ga120Ti25H18N145O59", "method": "Quenched from the melt with the learned potential PET-MAD, and partly relaxed in r²SCAN with the channel's inner planes held. The barriers use this stack's line-up, HSE06 edges for the channel, and dielectric-dependent PBE0 edges for the vibrating glass. The channel is two mirrored halves, whose backs are capped with hydrogen and face each other across a gap.", "check_against_measurements": {"summary": "Barriers for holes were compared with 18 photoemission values from three groups, mostly of simple oxides on GaN. A change of insulator within one group's values was 0.63 eV off, against 1.03 eV for predicting no change, but among the metal oxides alone it was hardly better than predicting no change. Barriers for electrons failed the same check (1.6 eV off, no better than no change), and oxynitrides, the interface's own dipole and the other properties are unchecked.", "properties": {"barrier for holes": {"bar": "missed, with an error in a change of 0.63 eV, where 0.5 was allowed and predicting no change gives 1.03", "least_change_taken_as_resolved": "0.65 eV"}}, "failed": {"barrier for electrons": "an error in a change of 1.63 eV, against a bar of 0.50 and 1.60 for predicting no change"}}, "known_limit": "Against 12 measured cases on GaN and SiC, ten of this method's conduction edges were within about 0.8 eV, as often high as low. MgO's was about 3 eV too low, and that of an oxide of Al and Ti 1.5 eV too high. So a change in the barrier for electrons between insulators was no better than predicting none.", "caveats": ["By our own rule, a cell is partly crystallised if its cations' strongest Bragg peak is over half a perfect crystal's. Glassy ones have 0.15 to 0.4 of it, and some lie between.", "The hybrid's gaps of these glasses can miss those of real films by about 2 eV either way. Silica's is 9.9 eV against a measured 8.9 (Afanas'ev and Stesmans, 2000), and MgO's barriers on GaN are 2.3 eV for holes and 0.1 for electrons, against a measured 1.2 and 2.8 (Supardan and colleagues, 2019)."], "why_null": "On GaN, this method put the conduction edge about 3 eV too low for MgO, and 1.5 eV too high for an oxide of Al and Ti, so it gives no barrier for electrons for insulators like those.", "against_photoemission": "This very pair wasn't compared. In the check's Al₀.₆₄Ti₀.₃₆O₁.₆₈ on GaN, the insulator's conduction edge over the channel's valence edge is 1.55 eV above one group's measured value, and the barrier for holes is 0.66 eV above one group's measured value. Nitrogen moves the valence edge, and this design may miss by another amount.", "quench_ps": 13.8, "partly_crystallised": false, "strongest_bragg_peak_of_the_cations": 0.157, "barriers_ev": {"electrons": null, "holes": 0.096}, "r2scan_gap_at_one_k_point_ev": 1.975, "largest_force_left_ev_angstrom": 0.068, "structure_from_learned_potential": {"lattice_angstrom": [[9.567, 5.524, 0.0], [-9.567, 5.524, 0.0], [0.0, 0.0, 45.895]], "sites_fractional": [["Ga", 0.9984, 0.5079, 0.6121], ["Ga", 0.1627, 0.8353, 0.6105], ["Ga", 0.9986, 0.0046, 0.6091], ["Ga", 0.1684, 0.3389, 0.6098], ["Ga", 0.3326, 0.6755, 0.6094], ["Ga", 0.3365, 0.1687, 0.6135], ["Ga", 0.4949, 0.4997, 0.6103], ["Ga", 0.663, 0.8354, 0.61], ["Ga", 0.505, 0.0062, 0.6114], ["Ga", 0.6651, 0.3419, 0.6144], ["Ga", 0.8327, 0.6705, 0.6104], ["Ga", 0.835, 0.1728, 0.6125], ["N", 0.1631, 0.6708, 0.5964], ["N", 0.3336, 0.0023, 0.5989], ["N", 0.1707, 0.1704, 0.5981], ["N", 0.3315, 0.5059, 0.5962], ["N", 0.501, 0.8403, 0.5962], ["N", 0.4959, 0.3326, 0.5973], ["N", 0.6649, 0.6682, 0.5974], ["N", 0.8305, 0.0033, 0.5974], ["N", 0.6699, 0.1757, 0.5988], ["N", 0.832, 0.5039, 0.5972], ["N", 0.9981, 0.8377, 0.5965], ["N", 0.0005, 0.3406, 0.5981], ["Ga", 0.1655, 0.6665, 0.5543], ["Ga", 0.3336, 0.0007, 0.5553], ["Ga", 0.1684, 0.1675, 0.5548], ["Ga", 0.3333, 0.5008, 0.5541], ["Ga", 0.5001, 0.8344, 0.5541], ["Ga", 0.4997, 0.3327, 0.5551], ["Ga", 0.6665, 0.6665, 0.5546], ["Ga", 0.8326, 0.0006, 0.5546], ["Ga", 0.6676, 0.1687, 0.5556], ["Ga", 0.8328, 0.4997, 0.555], ["Ga", 0.9996, 0.8333, 0.5542], ["Ga", 0.9998, 0.3347, 0.5551], ["N", 0.0, 0.5, 0.5408], ["N", 0.1667, 0.8333, 0.5408], ["N", 0.0, 0.0, 0.5408], ["N", 0.1667, 0.3333, 0.5408], ["N", 0.3333, 0.6667, 0.5408], ["N", 0.3333, 0.1667, 0.5408], ["N", 0.5, 0.5, 0.5408], ["N", 0.6667, 0.8333, 0.5408], ["N", 0.5, 0.0, 0.5408], ["N", 0.6667, 0.3333, 0.5408], ["N", 0.8333, 0.6667, 0.5408], ["N", 0.8333, 0.1667, 0.5408], ["Ga", 0.0, 0.5, 0.4982], ["Ga", 0.1667, 0.8333, 0.4982], ["Ga", 0.0, 0.0, 0.4982], ["Ga", 0.1667, 0.3333, 0.4982], ["Ga", 0.3333, 0.6667, 0.4982], ["Ga", 0.3333, 0.1667, 0.4982], ["Ga", 0.5, 0.5, 0.4982], ["Ga", 0.6667, 0.8333, 0.4982], ["Ga", 0.5, 0.0, 0.4982], ["Ga", 0.6667, 0.3333, 0.4982], ["Ga", 0.8333, 0.6667, 0.4982], ["Ga", 0.8333, 0.1667, 0.4982], ["N", 0.1667, 0.6667, 0.4842], ["N", 0.3333, 1.0, 0.4842], ["N", 0.1667, 0.1667, 0.4842], ["N", 0.3333, 0.5, 0.4842], ["N", 0.5, 0.8333, 0.4842], ["N", 0.5, 0.3333, 0.4842], ["N", 0.6667, 0.6667, 0.4842], ["N", 0.8333, 1.0, 0.4842], ["N", 0.6667, 0.1667, 0.4842], ["N", 0.8333, 0.5, 0.4842], ["N", 0.0, 0.8333, 0.4842], ["N", 1.0, 0.3333, 0.4842], ["Ga", 0.1667, 0.6667, 0.4416], ["Ga", 0.3333, 1.0, 0.4416], ["Ga", 0.1667, 0.1667, 0.4416], ["Ga", 0.3333, 0.5, 0.4416], ["Ga", 0.5, 0.8333, 0.4416], ["Ga", 0.5, 0.3333, 0.4416], ["Ga", 0.6667, 0.6667, 0.4416], ["Ga", 0.8333, 1.0, 0.4416], ["Ga", 0.6667, 0.1667, 0.4416], ["Ga", 0.8333, 0.5, 0.4416], ["Ga", 0.0, 0.8333, 0.4416], ["Ga", 1.0, 0.3333, 0.4416], ["N", 0.0, 0.5, 0.4276], ["N", 0.1667, 0.8333, 0.4276], ["N", 0.0, 0.0, 0.4276], ["N", 0.1667, 0.3333, 0.4276], ["N", 0.3333, 0.6667, 0.4276], ["N", 0.3333, 0.1667, 0.4276], ["N", 0.5, 0.5, 0.4276], ["N", 0.6667, 0.8333, 0.4276], ["N", 0.5, 0.0, 0.4276], ["N", 0.6667, 0.3333, 0.4276], ["N", 0.8333, 0.6667, 0.4276], ["N", 0.8333, 0.1667, 0.4276], ["Ga", 0.0, 0.5, 0.385], ["Ga", 0.1667, 0.8333, 0.385], ["Ga", 0.0, 0.0, 0.385], ["Ga", 0.1667, 0.3333, 0.385], ["Ga", 0.3333, 0.6667, 0.385], ["Ga", 0.3333, 0.1667, 0.385], ["Ga", 0.5, 0.5, 0.385], ["Ga", 0.6667, 0.8333, 0.385], ["Ga", 0.5, 0.0, 0.385], ["Ga", 0.6667, 0.3333, 0.385], ["Ga", 0.8333, 0.6667, 0.385], ["Ga", 0.8333, 0.1667, 0.385], ["N", 0.1667, 0.6667, 0.371], ["N", 0.3333, 1.0, 0.371], ["N", 0.1667, 0.1667, 0.371], ["N", 0.3333, 0.5, 0.371], ["N", 0.5, 0.8333, 0.371], ["N", 0.5, 0.3333, 0.371], ["N", 0.6667, 0.6667, 0.371], ["N", 0.8333, 1.0, 0.371], ["N", 0.6667, 0.1667, 0.371], ["N", 0.8333, 0.5, 0.371], ["N", 0.0, 0.8333, 0.371], ["N", 1.0, 0.3333, 0.371], ["H", 0.3333, 1.0, 0.3488], ["H", 0.1667, 0.1667, 0.3488], ["H", 0.3333, 0.5, 0.3488], ["H", 0.5, 0.8333, 0.3488], ["H", 0.6667, 0.6667, 0.3488], ["H", 0.6667, 0.1667, 0.3488], ["H", 0.8333, 0.5, 0.3488], ["H", 0.0, 0.8333, 0.3488], ["H", 1.0, 0.3333, 0.3488], ["Ga", 0.9999, 0.4931, 0.9995], ["Ga", 0.169, 0.8285, 0.9999], ["Ga", 0.0001, 0.9952, 0.9975], ["Ga", 0.1665, 0.3283, 0.9999], ["Ga", 0.3312, 0.6593, 0.9997], ["Ga", 0.3357, 0.164, 0.0018], ["Ga", 0.5024, 0.497, 0.9986], ["Ga", 0.6676, 0.8282, 0.0012], ["Ga", 0.5019, 0.9933, 0.0035], ["Ga", 0.6655, 0.3266, 0.0025], ["Ga", 0.834, 0.6563, 0.9973], ["Ga", 0.833, 0.1613, 0.0004], ["N", 0.1653, 0.6611, 0.0141], ["N", 0.334, 0.9967, 0.0144], ["N", 0.1665, 0.1617, 0.0136], ["N", 0.3336, 0.4942, 0.0138], ["N", 0.499, 0.8238, 0.015], ["N", 0.5012, 0.3305, 0.0147], ["N", 0.6714, 0.6619, 0.0132], ["N", 0.8356, 0.9957, 0.0135], ["N", 0.6673, 0.1623, 0.0152], ["N", 0.8334, 0.4938, 0.014], ["N", 0.9992, 0.8269, 0.0115], ["N", 0.0002, 0.3264, 0.0141], ["Ga", 0.1666, 0.6658, 0.0564], ["Ga", 0.3329, 0.9995, 0.057], ["Ga", 0.166, 0.1661, 0.0564], ["Ga", 0.3335, 0.4993, 0.0562], ["Ga", 0.4997, 0.831, 0.0572], ["Ga", 0.5001, 0.3337, 0.0569], ["Ga", 0.6676, 0.6655, 0.056], ["Ga", 0.8342, 0.9996, 0.0562], ["Ga", 0.6674, 0.1666, 0.0574], ["Ga", 0.834, 0.5002, 0.0565], ["Ga", 0.9994, 0.8323, 0.0554], ["Ga", 0.0003, 0.3327, 0.0565], ["N", 0.0, 0.5, 0.0705], ["N", 0.1667, 0.8333, 0.0705], ["N", 0.0, 0.0, 0.0705], ["N", 0.1667, 0.3333, 0.0705], ["N", 0.3333, 0.6667, 0.0705], ["N", 0.3333, 0.1667, 0.0705], ["N", 0.5, 0.5, 0.0705], ["N", 0.6667, 0.8333, 0.0705], ["N", 0.5, 0.0, 0.0705], ["N", 0.6667, 0.3333, 0.0705], ["N", 0.8333, 0.6667, 0.0705], ["N", 0.8333, 0.1667, 0.0705], ["Ga", 0.0, 0.5, 0.1132], ["Ga", 0.1667, 0.8333, 0.1132], ["Ga", 0.0, 0.0, 0.1132], ["Ga", 0.1667, 0.3333, 0.1132], ["Ga", 0.3333, 0.6667, 0.1132], ["Ga", 0.3333, 0.1667, 0.1132], ["Ga", 0.5, 0.5, 0.1132], ["Ga", 0.6667, 0.8333, 0.1132], ["Ga", 0.5, 0.0, 0.1132], ["Ga", 0.6667, 0.3333, 0.1132], ["Ga", 0.8333, 0.6667, 0.1132], ["Ga", 0.8333, 0.1667, 0.1132], ["N", 0.1667, 0.6667, 0.1271], ["N", 0.3333, 1.0, 0.1271], ["N", 0.1667, 0.1667, 0.1271], ["N", 0.3333, 0.5, 0.1271], ["N", 0.5, 0.8333, 0.1271], ["N", 0.5, 0.3333, 0.1271], ["N", 0.6667, 0.6667, 0.1271], ["N", 0.8333, 1.0, 0.1271], ["N", 0.6667, 0.1667, 0.1271], ["N", 0.8333, 0.5, 0.1271], ["N", 0.0, 0.8333, 0.1271], ["N", 1.0, 0.3333, 0.1271], ["Ga", 0.1667, 0.6667, 0.1698], ["Ga", 0.3333, 1.0, 0.1698], ["Ga", 0.1667, 0.1667, 0.1698], ["Ga", 0.3333, 0.5, 0.1698], ["Ga", 0.5, 0.8333, 0.1698], ["Ga", 0.5, 0.3333, 0.1698], ["Ga", 0.6667, 0.6667, 0.1698], ["Ga", 0.8333, 1.0, 0.1698], ["Ga", 0.6667, 0.1667, 0.1698], ["Ga", 0.8333, 0.5, 0.1698], ["Ga", 0.0, 0.8333, 0.1698], ["Ga", 1.0, 0.3333, 0.1698], ["N", 0.0, 0.5, 0.1837], ["N", 0.1667, 0.8333, 0.1837], ["N", 0.0, 0.0, 0.1837], ["N", 0.1667, 0.3333, 0.1837], ["N", 0.3333, 0.6667, 0.1837], ["N", 0.3333, 0.1667, 0.1837], ["N", 0.5, 0.5, 0.1837], ["N", 0.6667, 0.8333, 0.1837], ["N", 0.5, 0.0, 0.1837], ["N", 0.6667, 0.3333, 0.1837], ["N", 0.8333, 0.6667, 0.1837], ["N", 0.8333, 0.1667, 0.1837], ["Ga", 0.0, 0.5, 0.2264], ["Ga", 0.1667, 0.8333, 0.2264], ["Ga", 0.0, 0.0, 0.2264], ["Ga", 0.1667, 0.3333, 0.2264], ["Ga", 0.3333, 0.6667, 0.2264], ["Ga", 0.3333, 0.1667, 0.2264], ["Ga", 0.5, 0.5, 0.2264], ["Ga", 0.6667, 0.8333, 0.2264], ["Ga", 0.5, 0.0, 0.2264], ["Ga", 0.6667, 0.3333, 0.2264], ["Ga", 0.8333, 0.6667, 0.2264], ["Ga", 0.8333, 0.1667, 0.2264], ["N", 0.1667, 0.6667, 0.2403], ["N", 0.3333, 1.0, 0.2403], ["N", 0.1667, 0.1667, 0.2403], ["N", 0.3333, 0.5, 0.2403], ["N", 0.5, 0.8333, 0.2403], ["N", 0.5, 0.3333, 0.2403], ["N", 0.6667, 0.6667, 0.2403], ["N", 0.8333, 1.0, 0.2403], ["N", 0.6667, 0.1667, 0.2403], ["N", 0.8333, 0.5, 0.2403], ["N", 0.0, 0.8333, 0.2403], ["N", 1.0, 0.3333, 0.2403], ["H", 0.3333, 1.0, 0.2625], ["H", 0.1667, 0.1667, 0.2625], ["H", 0.3333, 0.5, 0.2625], ["H", 0.5, 0.8333, 0.2625], ["H", 0.6667, 0.6667, 0.2625], ["H", 0.6667, 0.1667, 0.2625], ["H", 0.8333, 0.5, 0.2625], ["H", 0.0, 0.8333, 0.2625], ["H", 1.0, 0.3333, 0.2625], ["Ti", 0.0183, 0.173, 0.669], ["N", 0.4522, 0.1593, 0.7729], ["Ti", 0.122, 0.6821, 0.887], ["O", 0.6427, 0.4156, 0.7527], ["Ti", 0.024, 0.9642, 0.8962], ["Al", 0.497, 0.3534, 0.6689], ["N", 0.2387, 0.4275, 0.7418], ["O", 0.7346, 0.9328, 0.7633], ["N", 0.9864, 0.4635, 0.9588], ["O", 0.375, 0.1717, 0.6564], ["O", 0.9888, 0.547, 0.6521], ["O", 0.8444, 0.6135, 0.957], ["O", 0.4739, 0.3949, 0.7065], ["Ti", 0.0518, 0.6159, 0.821], ["O", 0.613, 0.0694, 0.8576], ["N", 0.466, 0.4906, 0.6512], ["Ti", 0.66, 0.1151, 0.9366], ["N", 0.3373, 0.8732, 0.6914], ["N", 0.8957, 0.6927, 0.7508], ["Al", 0.2583, 0.07, 0.7714], ["O", 0.2982, 0.4889, 0.9115], ["Al", 0.5037, 0.3338, 0.9461], ["N", 0.3159, 0.7571, 0.9023], ["Al", 0.2054, 0.5558, 0.7631], ["O", 0.3261, 0.7148, 0.746], ["Ti", 0.0241, 0.9416, 0.8224], ["N", 0.9761, 0.2128, 0.7717], ["O", 0.0173, 0.903, 0.7018], ["Ti", 0.3812, 0.6415, 0.8853], ["O", 0.1612, 0.318, 0.9573], ["O", 0.6499, 0.3172, 0.96], ["O", 0.5108, 0.9759, 0.9636], ["Ti", 0.2621, 0.9317, 0.8331], ["O", 0.4456, 0.0301, 0.9171], ["O", 0.1645, 0.5158, 0.6876], ["O", 0.204, 0.1037, 0.9112], ["O", 0.7938, 0.1428, 0.961], ["O", 0.2172, 0.7482, 0.8487], ["O", 0.8223, 0.5189, 0.7053], ["O", 0.7143, 0.6817, 0.6997], ["O", 0.5213, 0.0118, 0.6522], ["N", 0.3938, 0.4273, 0.8024], ["O", 0.0073, 0.0069, 0.65], ["Al", 0.3649, 0.1155, 0.9001], ["Al", 0.6201, 0.41, 0.8798], ["N", 0.3222, 0.6474, 0.9576], ["O", 0.5155, 0.9697, 0.7563], ["Al", 0.0273, 0.8757, 0.738], ["O", 0.2019, 0.9134, 0.7491], ["O", 0.6319, 0.815, 0.6506], ["Al", 0.8726, 0.683, 0.9217], ["O", 0.7011, 0.5703, 0.8036], ["Ti", 0.708, 0.3968, 0.8089], ["Ti", 0.697, 0.8518, 0.9237], ["Ti", 0.1127, 0.2168, 0.7449], ["O", 0.2116, 0.8362, 0.9602], ["Al", 0.3023, 0.5147, 0.6657], ["Ti", 0.1401, 0.4782, 0.9398], ["O", 0.9443, 0.0657, 0.8224], ["Ti", 0.1771, 0.6922, 0.6723], ["O", 0.2832, 0.2023, 0.7446], ["Al", 0.0007, 0.1775, 0.8533], ["O", 0.3145, 0.5581, 0.8487], ["O", 0.4918, 0.8013, 0.8596], ["O", 0.8416, 0.8177, 0.9113], ["O", 0.1057, 0.7008, 0.7111], ["Al", 0.0889, 0.4073, 0.7171], ["Al", 0.8185, 0.4353, 0.9422], ["Ti", 0.348, 0.4063, 0.841], ["Al", 0.2711, 0.8223, 0.7293], ["N", 0.035, 0.2213, 0.7077], ["N", 0.8904, 0.4859, 0.7986], ["Al", 0.7348, 0.2114, 0.8393], ["N", 0.044, 0.7707, 0.8123], ["O", 0.0601, 0.92, 0.8611], ["Ti", 0.6024, 0.6589, 0.6708], ["Al", 0.9983, 0.8548, 0.6664], ["N", 0.5643, 0.6245, 0.7489], ["Al", 0.5302, 0.0642, 0.7883], ["N", 0.3211, 0.6824, 0.6501], ["O", 0.3537, 0.0302, 0.8666], ["O", 0.3427, 0.1925, 0.9606], ["N", 0.0186, 0.4706, 0.7468], ["N", 0.6513, 0.9827, 0.9101], ["Ti", 0.7127, 0.5849, 0.7331], ["Al", 0.876, 0.6902, 0.7911], ["Ti", 0.4807, 0.2564, 0.7399], ["O", 0.8666, 0.8461, 0.7976], ["Ti", 0.5426, 0.5867, 0.7912], ["O", 0.2034, 0.6085, 0.8], ["O", 0.0369, 0.016, 0.7597], ["Al", 0.8267, 0.5227, 0.6672], ["N", 0.7094, 0.3604, 0.8514], ["N", 0.2096, 0.0411, 0.8104], ["N", 0.0546, 0.5, 0.9032], ["O", 0.0445, 0.7701, 0.9076], ["O", 0.4397, 0.6202, 0.694], ["O", 0.1805, 0.2645, 0.8521], ["Ti", 0.8694, 0.2995, 0.7692], ["Al", 0.4183, 0.0549, 0.6762], ["Ti", 0.4899, 0.8496, 0.6768], ["O", 0.8767, 0.1755, 0.6516], ["O", 0.4052, 0.9257, 0.8125], ["O", 0.5064, 0.4552, 0.8629], ["O", 0.7581, 0.219, 0.7385], ["N", 0.5978, 0.9078, 0.7094], ["O", 0.1359, 0.83, 0.6511], ["Al", 0.1792, 0.1677, 0.9467], ["O", 0.5113, 0.147, 0.7088], ["Al", 0.9582, 0.5817, 0.7311], ["O", 0.7776, 0.2925, 0.9147], ["Ti", 0.3516, 0.8369, 0.9428], ["Ti", 0.5649, 0.8182, 0.7512], ["Al", 0.894, 0.0184, 0.7827], ["Ti", 0.5004, 0.9493, 0.8827], ["Ti", 0.3818, 0.7297, 0.8222], ["O", 0.0301, 0.018, 0.9579], ["O", 0.4975, 0.2921, 0.9076], ["O", 0.7724, 0.5135, 0.9054], ["N", 0.5035, 0.7386, 0.7957], ["Al", 0.4297, 0.5734, 0.9397], ["O", 0.8459, 0.6929, 0.652], ["O", 0.9575, 0.0712, 0.8855], ["Ti", 0.8874, 0.4012, 0.8816], ["N", 0.5087, 0.4897, 0.9579], ["O", 0.5424, 0.6903, 0.9109], ["O", 0.9034, 0.2689, 0.8561], ["Al", 0.6127, 0.0707, 0.7254], ["O", 0.9709, 0.5707, 0.8596], ["O", 0.1759, 0.3358, 0.6511], ["N", 0.6634, 0.3838, 0.6536], ["N", 0.7041, 0.2081, 0.8003], ["Al", 0.4143, 0.5042, 0.7254], ["O", 0.6746, 0.8232, 0.961]]}, "structure_after_r2scan": {"lattice_angstrom": [[9.567, 5.524, 0.0], [-9.567, 5.524, 0.0], [0.0, 0.0, 45.895]], "sites_fractional": [["Ga", 0.9976, 0.5079, 0.6121], ["Ga", 0.162, 0.8358, 0.6106], ["Ga", 0.9987, 0.0052, 0.6094], ["Ga", 0.1683, 0.3393, 0.6099], ["Ga", 0.3322, 0.6761, 0.6095], ["Ga", 0.3363, 0.1686, 0.6137], ["Ga", 0.4942, 0.4997, 0.6106], ["Ga", 0.6628, 0.8359, 0.6102], ["Ga", 0.5052, 0.0065, 0.6116], ["Ga", 0.6647, 0.3428, 0.6146], ["Ga", 0.8324, 0.6712, 0.6106], ["Ga", 0.8353, 0.1732, 0.6128], ["N", 0.1624, 0.6712, 0.5965], ["N", 0.3337, 0.0025, 0.5988], ["N", 0.1704, 0.1709, 0.5981], ["N", 0.3313, 0.5064, 0.5962], ["N", 0.5011, 0.8408, 0.5962], ["N", 0.4955, 0.3329, 0.5973], ["N", 0.6646, 0.6688, 0.5975], ["N", 0.8306, 0.0039, 0.5975], ["N", 0.6701, 0.1761, 0.5989], ["N", 0.8318, 0.5048, 0.5972], ["N", 0.9976, 0.8383, 0.5965], ["N", 0.0006, 0.3409, 0.5981], ["Ga", 0.1654, 0.6666, 0.5545], ["Ga", 0.3337, 0.0008, 0.5554], ["Ga", 0.1686, 0.1676, 0.555], ["Ga", 0.3333, 0.5008, 0.5543], ["Ga", 0.5001, 0.8345, 0.5542], ["Ga", 0.4997, 0.3327, 0.5552], ["Ga", 0.6665, 0.6666, 0.5548], ["Ga", 0.8326, 0.0007, 0.5548], ["Ga", 0.6677, 0.1688, 0.5558], ["Ga", 0.8328, 0.4999, 0.5551], ["Ga", 0.9995, 0.8333, 0.5543], ["Ga", 0.9998, 0.3348, 0.5552], ["N", 0.0, 0.5, 0.5408], ["N", 0.1667, 0.8333, 0.5408], ["N", 0.0, 0.0, 0.5408], ["N", 0.1667, 0.3333, 0.5408], ["N", 0.3333, 0.6667, 0.5408], ["N", 0.3333, 0.1667, 0.5408], ["N", 0.5, 0.5, 0.5408], ["N", 0.6667, 0.8333, 0.5408], ["N", 0.5, 0.0, 0.5408], ["N", 0.6667, 0.3333, 0.5408], ["N", 0.8333, 0.6667, 0.5408], ["N", 0.8333, 0.1667, 0.5408], ["Ga", 0.0, 0.5, 0.4982], ["Ga", 0.1667, 0.8333, 0.4982], ["Ga", 0.0, 0.0, 0.4982], ["Ga", 0.1667, 0.3333, 0.4982], ["Ga", 0.3333, 0.6667, 0.4982], ["Ga", 0.3333, 0.1667, 0.4982], ["Ga", 0.5, 0.5, 0.4982], ["Ga", 0.6667, 0.8333, 0.4982], ["Ga", 0.5, 0.0, 0.4982], ["Ga", 0.6667, 0.3333, 0.4982], ["Ga", 0.8333, 0.6667, 0.4982], ["Ga", 0.8333, 0.1667, 0.4982], ["N", 0.1667, 0.6667, 0.4842], ["N", 0.3333, 1.0, 0.4842], ["N", 0.1667, 0.1667, 0.4842], ["N", 0.3333, 0.5, 0.4842], ["N", 0.5, 0.8333, 0.4842], ["N", 0.5, 0.3333, 0.4842], ["N", 0.6667, 0.6667, 0.4842], ["N", 0.8333, 1.0, 0.4842], ["N", 0.6667, 0.1667, 0.4842], ["N", 0.8333, 0.5, 0.4842], ["N", 0.0, 0.8333, 0.4842], ["N", 1.0, 0.3333, 0.4842], ["Ga", 0.1667, 0.6667, 0.4416], ["Ga", 0.3333, 1.0, 0.4416], ["Ga", 0.1667, 0.1667, 0.4416], ["Ga", 0.3333, 0.5, 0.4416], ["Ga", 0.5, 0.8333, 0.4416], ["Ga", 0.5, 0.3333, 0.4416], ["Ga", 0.6667, 0.6667, 0.4416], ["Ga", 0.8333, 1.0, 0.4416], ["Ga", 0.6667, 0.1667, 0.4416], ["Ga", 0.8333, 0.5, 0.4416], ["Ga", 0.0, 0.8333, 0.4416], ["Ga", 1.0, 0.3333, 0.4416], ["N", 0.0, 0.5, 0.4276], ["N", 0.1667, 0.8333, 0.4276], ["N", 0.0, 0.0, 0.4276], ["N", 0.1667, 0.3333, 0.4276], ["N", 0.3333, 0.6667, 0.4276], ["N", 0.3333, 0.1667, 0.4276], ["N", 0.5, 0.5, 0.4276], ["N", 0.6667, 0.8333, 0.4276], ["N", 0.5, 0.0, 0.4276], ["N", 0.6667, 0.3333, 0.4276], ["N", 0.8333, 0.6667, 0.4276], ["N", 0.8333, 0.1667, 0.4276], ["Ga", 0.0, 0.5, 0.385], ["Ga", 0.1667, 0.8333, 0.385], ["Ga", 0.0, 0.0, 0.385], ["Ga", 0.1667, 0.3333, 0.385], ["Ga", 0.3333, 0.6667, 0.385], ["Ga", 0.3333, 0.1667, 0.385], ["Ga", 0.5, 0.5, 0.385], ["Ga", 0.6667, 0.8333, 0.385], ["Ga", 0.5, 0.0, 0.385], ["Ga", 0.6667, 0.3333, 0.385], ["Ga", 0.8333, 0.6667, 0.385], ["Ga", 0.8333, 0.1667, 0.385], ["N", 0.1667, 0.6667, 0.371], ["N", 0.3333, 1.0, 0.371], ["N", 0.1667, 0.1667, 0.371], ["N", 0.3333, 0.5, 0.371], ["N", 0.5, 0.8333, 0.371], ["N", 0.5, 0.3333, 0.371], ["N", 0.6667, 0.6667, 0.371], ["N", 0.8333, 1.0, 0.371], ["N", 0.6667, 0.1667, 0.371], ["N", 0.8333, 0.5, 0.371], ["N", 0.0, 0.8333, 0.371], ["N", 1.0, 0.3333, 0.371], ["H", 0.3333, 1.0, 0.3488], ["H", 0.1667, 0.1667, 0.3488], ["H", 0.3333, 0.5, 0.3488], ["H", 0.5, 0.8333, 0.3488], ["H", 0.6667, 0.6667, 0.3488], ["H", 0.6667, 0.1667, 0.3488], ["H", 0.8333, 0.5, 0.3488], ["H", 0.0, 0.8333, 0.3488], ["H", 1.0, 0.3333, 0.3488], ["Ga", 0.0007, 0.4936, 0.9994], ["Ga", 0.1697, 0.8293, 0.9998], ["Ga", 0.0009, 0.9964, 0.9977], ["Ga", 0.1668, 0.3287, 0.9997], ["Ga", 0.3317, 0.6601, 0.9996], ["Ga", 0.3363, 0.1651, 0.0018], ["Ga", 0.5026, 0.4977, 0.9985], ["Ga", 0.6682, 0.8291, 0.001], ["Ga", 0.5024, 0.9943, 0.0033], ["Ga", 0.6661, 0.3278, 0.0023], ["Ga", 0.8347, 0.6574, 0.9974], ["Ga", 0.8329, 0.1617, 0.0001], ["N", 0.1658, 0.6619, 0.0141], ["N", 0.3346, 0.9977, 0.0144], ["N", 0.1674, 0.1629, 0.0138], ["N", 0.3335, 0.4946, 0.0138], ["N", 0.4997, 0.8249, 0.015], ["N", 0.502, 0.3313, 0.0148], ["N", 0.672, 0.6629, 0.0133], ["N", 0.8361, 0.9966, 0.0136], ["N", 0.6677, 0.1633, 0.0152], ["N", 0.8341, 0.4946, 0.0139], ["N", 0.0001, 0.828, 0.0117], ["N", 0.0005, 0.3267, 0.014], ["Ga", 0.1666, 0.6659, 0.0563], ["Ga", 0.333, 0.9997, 0.0569], ["Ga", 0.1661, 0.1664, 0.0563], ["Ga", 0.3334, 0.4993, 0.0561], ["Ga", 0.4997, 0.8312, 0.057], ["Ga", 0.5002, 0.3338, 0.0569], ["Ga", 0.6677, 0.6657, 0.0559], ["Ga", 0.8342, 0.9998, 0.0562], ["Ga", 0.6673, 0.1667, 0.0573], ["Ga", 0.8341, 0.5002, 0.0564], ["Ga", 0.9994, 0.8324, 0.0553], ["Ga", 0.0003, 0.3327, 0.0564], ["N", 0.0, 0.5, 0.0705], ["N", 0.1667, 0.8333, 0.0705], ["N", 0.0, 0.0, 0.0705], ["N", 0.1667, 0.3333, 0.0705], ["N", 0.3333, 0.6667, 0.0705], ["N", 0.3333, 0.1667, 0.0705], ["N", 0.5, 0.5, 0.0705], ["N", 0.6667, 0.8333, 0.0705], ["N", 0.5, 0.0, 0.0705], ["N", 0.6667, 0.3333, 0.0705], ["N", 0.8333, 0.6667, 0.0705], ["N", 0.8333, 0.1667, 0.0705], ["Ga", 0.0, 0.5, 0.1132], ["Ga", 0.1667, 0.8333, 0.1132], ["Ga", 0.0, 0.0, 0.1132], ["Ga", 0.1667, 0.3333, 0.1132], ["Ga", 0.3333, 0.6667, 0.1132], ["Ga", 0.3333, 0.1667, 0.1132], ["Ga", 0.5, 0.5, 0.1132], ["Ga", 0.6667, 0.8333, 0.1132], ["Ga", 0.5, 0.0, 0.1132], ["Ga", 0.6667, 0.3333, 0.1132], ["Ga", 0.8333, 0.6667, 0.1132], ["Ga", 0.8333, 0.1667, 0.1132], ["N", 0.1667, 0.6667, 0.1271], ["N", 0.3333, 1.0, 0.1271], ["N", 0.1667, 0.1667, 0.1271], ["N", 0.3333, 0.5, 0.1271], ["N", 0.5, 0.8333, 0.1271], ["N", 0.5, 0.3333, 0.1271], ["N", 0.6667, 0.6667, 0.1271], ["N", 0.8333, 1.0, 0.1271], ["N", 0.6667, 0.1667, 0.1271], ["N", 0.8333, 0.5, 0.1271], ["N", 0.0, 0.8333, 0.1271], ["N", 1.0, 0.3333, 0.1271], ["Ga", 0.1667, 0.6667, 0.1698], ["Ga", 0.3333, 1.0, 0.1698], ["Ga", 0.1667, 0.1667, 0.1698], ["Ga", 0.3333, 0.5, 0.1698], ["Ga", 0.5, 0.8333, 0.1698], ["Ga", 0.5, 0.3333, 0.1698], ["Ga", 0.6667, 0.6667, 0.1698], ["Ga", 0.8333, 1.0, 0.1698], ["Ga", 0.6667, 0.1667, 0.1698], ["Ga", 0.8333, 0.5, 0.1698], ["Ga", 0.0, 0.8333, 0.1698], ["Ga", 1.0, 0.3333, 0.1698], ["N", 0.0, 0.5, 0.1837], ["N", 0.1667, 0.8333, 0.1837], ["N", 0.0, 0.0, 0.1837], ["N", 0.1667, 0.3333, 0.1837], ["N", 0.3333, 0.6667, 0.1837], ["N", 0.3333, 0.1667, 0.1837], ["N", 0.5, 0.5, 0.1837], ["N", 0.6667, 0.8333, 0.1837], ["N", 0.5, 0.0, 0.1837], ["N", 0.6667, 0.3333, 0.1837], ["N", 0.8333, 0.6667, 0.1837], ["N", 0.8333, 0.1667, 0.1837], ["Ga", 0.0, 0.5, 0.2264], ["Ga", 0.1667, 0.8333, 0.2264], ["Ga", 0.0, 0.0, 0.2264], ["Ga", 0.1667, 0.3333, 0.2264], ["Ga", 0.3333, 0.6667, 0.2264], ["Ga", 0.3333, 0.1667, 0.2264], ["Ga", 0.5, 0.5, 0.2264], ["Ga", 0.6667, 0.8333, 0.2264], ["Ga", 0.5, 0.0, 0.2264], ["Ga", 0.6667, 0.3333, 0.2264], ["Ga", 0.8333, 0.6667, 0.2264], ["Ga", 0.8333, 0.1667, 0.2264], ["N", 0.1667, 0.6667, 0.2403], ["N", 0.3333, 1.0, 0.2403], ["N", 0.1667, 0.1667, 0.2403], ["N", 0.3333, 0.5, 0.2403], ["N", 0.5, 0.8333, 0.2403], ["N", 0.5, 0.3333, 0.2403], ["N", 0.6667, 0.6667, 0.2403], ["N", 0.8333, 1.0, 0.2403], ["N", 0.6667, 0.1667, 0.2403], ["N", 0.8333, 0.5, 0.2403], ["N", 0.0, 0.8333, 0.2403], ["N", 1.0, 0.3333, 0.2403], ["H", 0.3333, 1.0, 0.2625], ["H", 0.1667, 0.1667, 0.2625], ["H", 0.3333, 0.5, 0.2625], ["H", 0.5, 0.8333, 0.2625], ["H", 0.6667, 0.6667, 0.2625], ["H", 0.6667, 0.1667, 0.2625], ["H", 0.8333, 0.5, 0.2625], ["H", 0.0, 0.8333, 0.2625], ["H", 1.0, 0.3333, 0.2625], ["Ti", 0.0195, 0.1756, 0.6691], ["N", 0.4504, 0.1538, 0.7719], ["Ti", 0.1255, 0.686, 0.8868], ["O", 0.6444, 0.4143, 0.7531], ["Ti", 0.0278, 0.9658, 0.8957], ["Al", 0.4954, 0.3533, 0.669], ["N", 0.2402, 0.4299, 0.7418], ["O", 0.7464, 0.9279, 0.7613], ["N", 0.9877, 0.4642, 0.9587], ["O", 0.3746, 0.171, 0.6565], ["O", 0.9874, 0.5473, 0.652], ["O", 0.8475, 0.6164, 0.9573], ["O", 0.4744, 0.3952, 0.7065], ["Ti", 0.0591, 0.6192, 0.8212], ["O", 0.6195, 0.0706, 0.8571], ["N", 0.464, 0.4901, 0.6513], ["Ti", 0.6608, 0.1157, 0.936], ["N", 0.3348, 0.8713, 0.6908], ["N", 0.8966, 0.6927, 0.751], ["Al", 0.2555, 0.0675, 0.7707], ["O", 0.3009, 0.4919, 0.9115], ["Al", 0.5052, 0.3357, 0.9459], ["N", 0.319, 0.7618, 0.9023], ["Al", 0.208, 0.5595, 0.7631], ["O", 0.3256, 0.7185, 0.746], ["Ti", 0.0304, 0.9434, 0.8221], ["N", 0.9776, 0.2119, 0.7713], ["O", 0.015, 0.9034, 0.7019], ["Ti", 0.3841, 0.6457, 0.8854], ["O", 0.1626, 0.3186, 0.9574], ["O", 0.6518, 0.3206, 0.9601], ["O", 0.5108, 0.9757, 0.9637], ["Ti", 0.2668, 0.9333, 0.8328], ["O", 0.453, 0.0362, 0.9172], ["O", 0.1675, 0.5174, 0.6878], ["O", 0.2075, 0.1041, 0.9113], ["O", 0.7938, 0.1441, 0.961], ["O", 0.222, 0.7493, 0.8488], ["O", 0.8208, 0.5186, 0.7055], ["O", 0.7137, 0.6825, 0.7004], ["O", 0.5202, 0.011, 0.6521], ["N", 0.3987, 0.4318, 0.8028], ["O", 0.0078, 0.0086, 0.6501], ["Al", 0.3696, 0.1178, 0.8999], ["Al", 0.6254, 0.4136, 0.8801], ["N", 0.3237, 0.6476, 0.9577], ["O", 0.5331, 0.9746, 0.7577], ["Al", 0.0267, 0.8757, 0.7379], ["O", 0.2007, 0.9116, 0.7484], ["O", 0.6328, 0.8151, 0.6506], ["Al", 0.8766, 0.6868, 0.9221], ["O", 0.7052, 0.5723, 0.8041], ["Ti", 0.714, 0.4017, 0.8097], ["Ti", 0.6994, 0.8529, 0.9236], ["Ti", 0.1192, 0.2227, 0.745], ["O", 0.213, 0.8357, 0.9603], ["Al", 0.3047, 0.5162, 0.6657], ["Ti", 0.1411, 0.4792, 0.9396], ["O", 0.9515, 0.0684, 0.822], ["Ti", 0.1767, 0.6912, 0.6718], ["O", 0.2858, 0.2044, 0.7445], ["Al", 0.0059, 0.1795, 0.8529], ["O", 0.3198, 0.5615, 0.849], ["O", 0.4964, 0.8038, 0.8598], ["O", 0.8463, 0.8217, 0.9113], ["O", 0.1016, 0.6985, 0.7103], ["Al", 0.0898, 0.4091, 0.7172], ["Al", 0.8195, 0.4368, 0.9418], ["Ti", 0.3536, 0.4108, 0.8415], ["Al", 0.2657, 0.8185, 0.7283], ["N", 0.0391, 0.224, 0.7077], ["N", 0.8957, 0.4937, 0.7992], ["Al", 0.7402, 0.214, 0.8393], ["N", 0.0528, 0.7758, 0.8126], ["O", 0.0688, 0.9234, 0.8609], ["Ti", 0.6071, 0.6597, 0.6706], ["Al", 0.9982, 0.8565, 0.6666], ["N", 0.5639, 0.6223, 0.7493], ["Al", 0.5348, 0.0678, 0.7886], ["N", 0.3217, 0.682, 0.65], ["O", 0.3594, 0.0296, 0.8671], ["O", 0.3446, 0.1941, 0.9607], ["N", 0.0204, 0.4727, 0.747], ["N", 0.6513, 0.9821, 0.9102], ["Ti", 0.7126, 0.5834, 0.7335], ["Al", 0.8811, 0.6905, 0.7916], ["Ti", 0.4824, 0.2565, 0.7399], ["O", 0.87, 0.8455, 0.7981], ["Ti", 0.5479, 0.5903, 0.7915], ["O", 0.2086, 0.6092, 0.8002], ["O", 0.0457, 0.0188, 0.7607], ["Al", 0.8261, 0.5231, 0.6673], ["N", 0.7146, 0.3624, 0.8519], ["N", 0.2171, 0.0446, 0.8106], ["N", 0.06, 0.5031, 0.903], ["O", 0.0478, 0.7726, 0.9078], ["O", 0.443, 0.6224, 0.6938], ["O", 0.1858, 0.269, 0.8523], ["Ti", 0.8712, 0.2989, 0.7686], ["Al", 0.4182, 0.0539, 0.6762], ["Ti", 0.4914, 0.8487, 0.6767], ["O", 0.8773, 0.1787, 0.652], ["O", 0.4105, 0.9282, 0.8126], ["O", 0.5133, 0.4606, 0.863], ["O", 0.7633, 0.2203, 0.7375], ["N", 0.5947, 0.9068, 0.7094], ["O", 0.1336, 0.8299, 0.6509], ["Al", 0.1812, 0.1683, 0.9464], ["O", 0.5108, 0.1434, 0.709], ["Al", 0.9571, 0.5809, 0.731], ["O", 0.781, 0.2946, 0.9144], ["Ti", 0.3534, 0.8374, 0.9428], ["Ti", 0.5726, 0.8214, 0.7516], ["Al", 0.8999, 0.0175, 0.7826], ["Ti", 0.5026, 0.9528, 0.8819], ["Ti", 0.3882, 0.7326, 0.8223], ["O", 0.0328, 0.0203, 0.9584], ["O", 0.5006, 0.295, 0.9075], ["O", 0.7761, 0.5165, 0.906], ["N", 0.5115, 0.7439, 0.796], ["Al", 0.4316, 0.5754, 0.9395], ["O", 0.8436, 0.6944, 0.6523], ["O", 0.9624, 0.074, 0.8851], ["Ti", 0.8931, 0.4022, 0.8816], ["N", 0.5084, 0.4904, 0.9581], ["O", 0.5448, 0.6916, 0.9109], ["O", 0.9094, 0.2714, 0.8557], ["Al", 0.615, 0.0718, 0.7255], ["O", 0.9763, 0.5724, 0.8596], ["O", 0.1755, 0.337, 0.6511], ["N", 0.6625, 0.3861, 0.6537], ["N", 0.7085, 0.2144, 0.8003], ["Al", 0.4163, 0.5064, 0.7252], ["O", 0.6753, 0.8242, 0.961]]}, "definitions": "The barrier for holes is the channel's valence edge less the insulator's, and that for electrons is the insulator's conduction edge less the channel's. By our own rule, the glass's valence edge passes over one filled level for every 20 anions, which in oxides usually puts it 0.2 to 0.7 eV under the highest, and with nitrogen can put it further. Its conduction edge passes over up to as many empty levels that are spread over fewer than ten atoms.", "run_times": ["r²SCAN and HSE06 on the channel's crystal (4 atoms): 11 s on 16 vCPUs (Intel Xeon).", "melt, quench and vibrations of the glass with PET-MAD, 6 runs (116 atoms): 3,328 to 3,561 s each on 4 vCPUs (AMD EPYC).", "r²SCAN relaxation of the glass in the DFT code, 6 runs (116 atoms): 139 to 421 s each on 16 vCPUs (AMD EPYC, Intel Xeon).", "levels of the glass in the DFT code, once with HSE06 and twice with dielectric-dependent PBE0, 6 runs (116 atoms): 267 to 682 s each on 16 vCPUs (AMD EPYC, Intel Xeon).", "melt and quench of the insulator on the channel with PET-MAD, 10 runs (302 atoms): 737 to 1,775 s each on 16 vCPUs (AMD EPYC, Intel Xeon).", "r²SCAN relaxation of the stack in the DFT code, 10 runs (392 atoms): 481 to 1,069 s each on 16 vCPUs (Intel Xeon)."]}